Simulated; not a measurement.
{"film": "amorphous Ga–Zn oxide (Ga:Zn = 5:1)", "defect": "one added H", "series": "Added H atoms in amorphous Ga–Zn oxide (Ga:Zn = 5:1), from site to site", "method": "Plane-wave PAW DFT in our DFT code, at the one k-point (¼, ¼, ¼) and at the film's own fixed lattice. r²SCAN found the structures, with the middle of a smooth cutoff at 330 eV in the searches and then at 540 eV. HSE06, DD-PBE0 and HISS are single points at those structures, at 510 eV. DD-PBE0 has 1/ε∞ = 0.309 of exact exchange, by the film's calculated ε∞, and HISS is a double range-separated hybrid. An even number of electrons was relaxed without spin, and then tested for a lower magnetic state in r²SCAN, but in the hybrids only at saddles with a narrow gap. \"HSE06, relaxed\" is no single point, but has each structure converged again in HSE06. At each charge DFT relaxed starting structures about the site, and for a full shell that stayed there a learned potential proposed more. The lowest form at the site was taken, which needn't be the lowest in the cell. Where hops were searched, it then settled, step by step, into any lower minimum that it reaches with its electrons kept, either over less than 0.2 eV or, if that minimum is no hop away, by a way no higher than its lowest hop. Values are for the settled form unless they say otherwise. H was searched throughout one sphere, of radius 3.5 Å about an O, so its forms lie at different places. At +1 it's a hydroxyl. At −1 it was searched as H⁻ on metal, and separately as a hydroxyl beside two electrons that metals trap within 4.2 Å of the H, and a level takes the lower of those in each method unless it says otherwise. That second search mostly began by drawing two metals together as the O between them made way. It had no learned potential, hops or settling, so how fast its form arises is unknown, and charge 0 wasn't started from it. A formation energy has the Fermi level at the conduction edge, counts O from ½O₂ and H from ½H₂ at rest, and has Kumagai and Oba's correction for a charge's images. A level (q/q′) is the Fermi level at which those charges tie. Levels are counted from the same method's conduction edge in the perfect cell, with its atoms at rest, so a negative one is in the gap and a positive one in the band. That edge is at Γ, from a 2×2×2 mesh. Electrons that spread over more than a quarter of the atoms are the band's, and give no value. Atoms' shares and charges, lengths and harmonic wavenumbers are r²SCAN's. A free energy adds the ideal gas and three modes for each atom that comes or goes, and no other change in the film's vibrations or edges. To see whether the glass itself had relaxed, each full shell's form was undone, with any missing O put back in the best of up to 25 holes. A form one hop away wasn't, and may include such a gain. It's the end of one of the lowest few hops, and others may end lower. In, Ga and Zn count as bonded to O within 2.65, 2.35 and 2.5 Å, and to H within 2.45, 2.2 and 2.25. A bond to O is broken or made if it passes that by 0.15 Å on both sides. Coordinates are in Å from the O, the vacant site, the H or the middle of two H.", "film's_making": "The film is modelled by 8 cubic, periodic and stoichiometric cells of 174 atoms, with no surface and no hydrogen of their own. A learned potential cooled each from a melt, at 10 K/ps from 1,900 to 700 K, at no pressure. r²SCAN relaxed the cells to zero pressure, though a cube keeps a shear stress of about 1 GPa, and aged them: it put a vacancy (neutral, and +2) or a proton at each O, or a hydride beside each metal atom, relaxed, undid that and relaxed again, and kept any form that was over 0.04 eV lower with no O–O or metal–metal bond. A wider search can still find lower ones. A sputtered or ALD film isn't made so, and its structure may differ.", "known_errors": "At 34 sites r²SCAN's search was repeated with twice the effort and another seed. Of their 60 forms, 49 kept their energy within 0.05 eV. Seven came out lower, by up to 0.4 eV (about 30% of r²SCAN's gap), and four higher, by up to 0.75. Forms in five compositions were relaxed again in cells eight times as large, in r²SCAN at the lower cutoff and with no new search. Some bare vacancies then gave their electrons to the band, and fell by 0.4 to 1.5 eV (30% of r²SCAN's gap or more), so the small cell can hold forms that a film wouldn't. They were all three neutral ones whose filled level lay within 0.3 eV of the conduction edge, three of 13 from there to 0.7, and seven of nine at +1 within 0.6, but none of 13 deeper forms. With electrons kept at the defect, 39 levels moved by 0.05 eV (root mean square; 4% of that gap), and 81 formation energies by 0.06, but 20 others, in which more than five atoms move over 0.5 Å, by 0.18 (15%). At the same structures, 16 r²SCAN levels differed in VASP by 0.04 eV, and 40 formation energies by 0.07 (root mean squares; 3 and 5% of the gap). From each method's conduction edge, 29 levels lay on average 0.57 eV higher in r²SCAN than in the RPA with G₀W₀'s edge, and 0.40 higher in HSE06 (19 and 14% of G₀W₀'s gap). DD-PBE0's and HISS's differed from the RPA's by 2 and 5% of it (root mean squares), though their gaps are 17% wider. Those tests were made before the hydroxyl was searched at −1. With about twice the starts its energy stayed within 0.05 eV at 17 of 24 sites, fell at six, by up to 0.3 eV (about 25% of r²SCAN's gap), and rose at one, by 0.4. A site then also starts from the whole cell's other minima, which lowered about one in eight, by a median of 0.3 eV and up to 1.2. Others may be missed by as much. In cells eight times as large, 20 forms with two electrons trapped beside one H were relaxed again too. Five of the nine whose filled level lay over r²SCAN's conduction edge or within 0.3 eV of it gave them to the band, but none of 11 deeper ones. With their electrons kept, their levels moved by 0.05 eV (root mean square; 3% of r²SCAN's gap). With the hydroxyl, 13 r²SCAN levels differed in VASP by 0.02 eV (2% of the gap), and 11 lay on average 0.57 eV over the RPA's, HSE06's 0.36 over, DD-PBE0's 0.04 under and HISS's 0.06 over (19, 12, 1 and 2% of G₀W₀'s gap). The correction for images puts its whole charge at the H, which by a model of two point charges lowers its level by about 0.02 eV.", "lab_check": "We found no measured thermodynamic level or formation energy of this defect in an amorphous film, so those and their trends with composition are unchecked. r²SCAN and HSE06 make H a shallow donor in crystalline ZnO, In₂O₃ and β-Ga₂O₃, as H or muonium is observed to be, while DD-PBE0 and HISS put its (+1/−1) level 0.3 eV under β-Ga₂O₃'s conduction edge. In dense amorphous InGaZnO₄ each method makes the lowest H⁺ stabler than the lowest H⁻ up to the conduction edge, in all eight cells, and in HSE06 no neutral atom was stable at any of 58 sites, as measured carriers and muons imply. A hydroxyl beside two trapped electrons, which was searched after that check, is stabler than the cell's lowest H⁺ at the edge in one of them in DD-PBE0 and HISS, and in none in r²SCAN or HSE06. With no bar set, H⁻'s filled level there (at the 50 or so sites where it stood out from the valence band) was on average 27% shallower in HSE06 than a measured state that grows with H but may be OH's, and 3 to 6% deeper in HISS and DD-PBE0. Five of hydrogen's harmonic wavenumbers in crystalline ZnO and In₂O₃ were 5.3% from measured ones in r²SCAN (root mean square, with the stretches' anharmonicity taken out), which just misses our bar of 5%. HSE06's gap of amorphous InGaZnO₄ is 21% under measured ones, and DD-PBE0's and HISS's are 8 to 9% over.", "cell": {"atoms": "Ga60 Zn12 O102", "side_Å": 12.78, "film's_density_g/cm³": 5.2}, "site": "cell 6, site 142, an O that was chosen at random, apart from its cell's others", "cell's_gap_eV": {"r²SCAN": 2.15, "HSE06": 3.37, "DD-PBE0": 4.68, "HISS": 4.33, "HSE06, relaxed": 3.42}, "calculated_static_permittivity_in_the_correction": 11.0, "charges": [{"charge": "+1", "starting_structures": "62, of which 9 went to another place or bonding", "hydrogen_is": "a hydroxyl", "hydrogen": [{"nearest_O_Å": 0.981, "next_O_Å": 1.89, "between_those_O_Å": 2.83, "nearest_O's_metals": "Ga at 2.03 Å (4 O), Ga at 2.10 Å (5 O), Zn at 2.36 Å (5 O)", "Bader_charge_e": 0.6}], "from_the_chosen_site_Å": 2.4, "film's_change": {"furthest_move": "O by 0.57 Å", "move_over_0.5_Å": "1 O", "bonds_made": "1 Ga–O"}, "atoms_within_3.5_Å_xyz": "H 0.00 0.00 0.00; O 0.03 -0.50 -0.84; O 0.03 0.33 1.86; O -2.27 0.70 0.17; Ga 1.87 -1.35 -0.79; Ga -1.97 -0.24 -1.43; Ga -1.72 -0.23 1.73; Ga 1.27 1.66 1.96; O -1.56 -2.00 1.46; Zn 0.25 -2.59 1.63; Zn 0.63 0.16 -3.02; O 1.92 -2.40 0.68; O 1.88 1.43 -2.10; O 2.40 2.05 0.53; Ga 1.52 2.84 -0.94; O -1.27 0.95 -2.99; O 1.72 -1.51 -2.58", "H's_wavenumbers_cm⁻¹": [3432, 1164, 676], "formation_energy_eV": {"r²SCAN": -0.03, "HSE06": 0.26, "DD-PBE0": 0.82, "HISS": 0.68, "HSE06, relaxed": 0.29}, "of_which_the_images'_correction_in_r²SCAN_eV": 0.13, "to_add_for_a_free_energy_eV": {"for its H, against 0.05 bar of H₂": {"250 °C": 0.57}}}, {"charge": "0", "searched_without": "any start from the hydroxyl beside trapped electrons, which with one electron may be a form too, and the lowest", "starting_structures": "2, of which 1 trapped their charge elsewhere in the film and 1 gave electrons to the conduction band", "no_form": "r²SCAN found none here, and the hybrids weren't tried."}, {"charge": "−1", "searched_as": "H⁻ on metal", "starting_structures": "45, of which 16 went to another place or bonding and 1 gave electrons to the conduction band", "hydrogen_is": "H on metal", "hydrogen": [{"nearest_O_Å": 2.433, "its_metals": "Ga at 1.53 Å (3 O), Zn at 2.17 Å (5 O)", "Bader_charge_e": -0.37}], "from_the_chosen_site_Å": 2.91, "film's_change": {"furthest_move": "O by 1.91 Å", "move_over_0.5_Å": "2 O and 1 Ga", "bonds_broken": "2 Ga–O and 1 Zn–O", "bonds_made": "2 Ga–O"}, "atoms_within_3.5_Å_xyz": "H 0.00 0.00 0.00; Ga -1.46 0.29 0.35; Zn 1.13 1.00 -1.55; O 2.24 -0.53 -0.80; O -0.22 -0.77 -2.50; O 1.53 1.57 1.52; Ga 2.57 0.11 0.93; O -1.68 1.47 1.78; O -0.57 2.06 -1.94; O -2.66 -1.09 0.66; O -2.69 0.65 -1.10; Ga -0.01 -2.45 -1.70; O -0.96 -1.12 2.75; O 0.63 -3.10 -0.07; Ga -1.76 0.76 -2.74; O 2.48 2.21 -0.73", "H's_wavenumbers_cm⁻¹": [2047, 697, 583], "formation_energy_eV": {"r²SCAN": 0.13, "HSE06": -0.09, "DD-PBE0": -0.66, "HISS": -0.54, "HSE06, relaxed": -0.11}, "of_which_the_images'_correction_in_r²SCAN_eV": 0.11, "to_add_for_a_free_energy_eV": {"for its H, against 0.05 bar of H₂": {"100 °C": 0.32}}}, {"charge": "−1", "searched_as": "a hydroxyl beside two trapped electrons", "starting_structures": "90, of which 2 gave electrons to the conduction band, 11 went to another place or bonding and 1 trapped their charge elsewhere in the film, but the structure given came from a search of the whole cell, whose runs are in that one's record", "hydrogen_is": "a hydroxyl", "hydrogen": [{"nearest_O_Å": 1.009, "next_O_Å": 1.55, "between_those_O_Å": 2.5, "nearest_O's_metals": "Ga at 2.03 Å (5 O), Zn at 2.09 Å (5 O), Ga at 2.10 Å (4 O)", "Bader_charge_e": 0.63}], "trapped_electrons": {"of_the_highest_filled_level": "Ga with 3 O has 20% (and gains 0.61 e), Ga with 4 O has 19% (and gains 0.57 e)", "closest_of_those_metals": "Ga–Ga at 2.40 Å, against 3.05 in the perfect film"}, "from_the_chosen_site_Å": 2.51, "film's_change": {"furthest_move": "Zn by 1.27 Å", "move_over_0.5_Å": "1 Zn, 2 O and 3 Ga", "bonds_broken": "1 Ga–O and 2 Zn–O", "bonds_made": "2 Ga–O and 3 Zn–O"}, "atoms_within_3.5_Å_xyz": "H 0.00 0.00 0.00; O -0.10 -0.62 -0.79; O 0.35 0.38 1.46; Ga 1.83 -1.36 -0.45; O -2.23 0.77 0.24; Ga -1.45 0.19 1.89; Ga -2.07 -0.33 -1.21; Zn 0.52 0.10 -2.65; O 1.79 1.40 -1.74; O -1.50 -1.68 1.78; Ga 1.45 1.53 2.29; Zn 0.18 -2.55 1.94; O 1.84 -2.49 0.97; O 1.81 -1.49 -2.25; Ga 1.54 2.81 -0.54; O -1.45 0.97 -2.76; O 2.58 2.18 0.89", "H's_wavenumbers_cm⁻¹": [2858, 1289, 924], "trapped_electrons'_Kohn–Sham_level_eV": {"r²SCAN": -1.24, "HSE06": -2.01, "DD-PBE0": -3.18, "HISS": -2.7, "HSE06, relaxed": -2.03}, "formation_energy_eV": {"r²SCAN": 0.05, "HSE06": -0.15, "DD-PBE0": -0.61, "HISS": -0.31, "HSE06, relaxed": -0.17}, "of_which_the_images'_correction_in_r²SCAN_eV": 0.1}], "level_(+1/−1)_from_the_conduction_edge_eV": {"r²SCAN": 0.04, "HSE06": -0.2, "DD-PBE0": -0.74, "HISS": -0.61, "HSE06, relaxed": -0.23}, "that_level_with_each_form_at_−1_eV": {"searched as H⁻ on metal": {"r²SCAN": 0.08, "HSE06": -0.17, "DD-PBE0": -0.74, "HISS": -0.61, "HSE06, relaxed": -0.2}, "searched as a hydroxyl beside two trapped electrons": {"r²SCAN": 0.04, "HSE06": -0.2, "DD-PBE0": -0.71, "HISS": -0.49, "HSE06, relaxed": -0.23}}, "stable_charge_at_the_conduction_edge,_before_any_hop": {"r²SCAN": "+1", "HSE06": "−1", "DD-PBE0": "−1", "HISS": "−1", "HSE06, relaxed": "−1"}, "those_methods_agree_on_it": false, "notes": ["In the first form at −1, the film doesn't go back once the defect is undone, but in r²SCAN stays 0.99 eV over where it began.", "In the second form at −1, the film doesn't go back once the defect is undone, but in r²SCAN stays 0.23 eV over where it began."], "note_on_the_runs": "A run of rough relaxations has up to four, with the time of all and the steps of the longest.", "run_times": ["rough r²SCAN relaxations of a search, in our DFT code, 58 runs (174 to 175 atoms): 103 to 2,566 s each on 4 vCPUs (AMD EPYC, Intel Xeon).", "relaxations with a learned potential, and not DFT, 2 runs (175 atoms): 6 s each on one shared H100.", "r²SCAN relaxation and single point, in our DFT code, 5 runs (174 to 175 atoms): 195 to 692 s each on 8 vCPUs (AMD EPYC, Intel Xeon).", "single points in HSE06, DD-PBE0, HISS, with the search for lower states, in our DFT code, 4 runs (174 to 175 atoms): 42 to 57 s each on one H100.", "HSE06 relaxation and single point, in our DFT code, 4 runs (174 to 175 atoms): 21 to 31 s each on one H100.", "r²SCAN force constants by finite differences, in our DFT code, 3 runs (175 atoms): 178 to 974 s each on 8 vCPUs (AMD EPYC, Intel Xeon).", "the molecule H₂ in each method, in our DFT code (2 atoms): 41 s on one H200.", "single points in r²SCAN, HSE06, DD-PBE0, HISS, with the search for lower states, in our DFT code (174 atoms): 133 s on one H100.", "single points in HSE06, with the search for lower states, in our DFT code (174 atoms): 40 s on one H100."]}